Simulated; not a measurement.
{"material": "amorphous AlTaO₄ on InP", "family": "amorphous insulators on silicon, germanium and other cubic channels", "design": {"channel": "InP", "host": "Ta", "guest": "Al", "share": 0.5, "nitrogen": 0}, "what": "one periodic stack of amorphous AlTaO₄ and InP(001), with two interfaces", "formula": "Al25In48Ta25O112P40", "method": "A stack is periodic, with two abrupt interfaces on InP(001), and has no native oxide, interlayer, hydrogen or fixed charge. Both of the channel's faces end in In. The insulator has just enough extra anions to take the electrons of the faces' cut bonds. The insulator was melted and quenched between the faces by the learned potential PET-MAD, with every mass set to 25 u, under restraints that keep the channel whole, its back bonds free of anions, the anions apart and the film unpolarised. Then r²SCAN relaxed it for up to about eight steps at one k-point, with the channel's inner planes held, and lined up the two sides by the potentials at their atoms. The insulator's edges are medians over 6 cells of the glass alone, which PET-MAD quenched and r²SCAN relaxed. They are from PBE0 with 1/ε∞ of exact exchange, in one snapshot of PET-MAD's zero-point and 300 K vibrations. The channel's edges are HSE06's at r²SCAN's lattice, with the valence edge raised as spin–orbit coupling raises r²SCAN's. The code is our DFT code, but for the channel's lattice and spin–orbit shift and the glass's ε∞, which are VASP's.", "check_against_measurements": {"summary": "This method failed its check, against internal photoemission from one group on 12 channels and photoemission from seven groups on silicon. Between channels, a change in the insulator's conduction edge over the channel's valence edge was 0.68 eV off (root mean square), where 0.5 was allowed and predicting no change gives 0.70. A change of insulator was 0.69 eV off for electrons, against 0.64, and 0.87 for holes, against 0.92. Without silica, both were about twice as far off as predicting no change. Against internal photoemission, the conduction edges of insulators other than silica lay 0.5 eV too low on silicon, on average, and 0.5 eV too high on germanium. Barriers for holes were 0.7 eV too high on average, and Al₂O₃'s and HfO₂'s on silicon 0.9 to 2.3 eV too high. Nine of the alloy channels weren't compared, SiGe among them. The channel's gap, which the barrier for electrons subtracts, is unchecked, as are the density, the permittivity and the bonds.", "properties": {}}, "caveats": ["The potential feels no long-range field, and it sets where the ions near the interface end up, and so the interface's dipole. Melting eight pairs again in r²SCAN moved their mean barriers by up to 0.7 eV, and the standard errors leave that out.", "A stack has a gap if r²SCAN gives it over 0.3 eV at its one k-point. The others are averaged in, and the mean is unsound if they are the majority.", "By our own rule, a cell is partly crystallised if its cations' strongest Bragg peak is over half a perfect crystal's. Glassy ones have 0.15 to 0.4 of it, and some lie between.", "The hybrid's gaps of these glasses can miss those of real films by about 2 eV either way. Silica's is 9.9 eV against a measured 8.9 (Afanas'ev and Stesmans, 2000)."], "against_photoemission": "This very pair wasn't compared. In the check's Al₂O₃ on InP, the insulator's conduction edge over the channel's valence edge is within 0.1 eV of one group's measured value, and the barrier for holes is 1.08 eV above what follows from that group's gap of the insulator. This design may miss by another amount.", "this_stack": {"electron_barrier_ev": 2.268, "hole_barrier_ev": 2.764, "r2scan_gap_at_one_k_point_ev": 1.777}, "mean_of_all_stacks": {"electron_barrier_ev": 2.459, "hole_barrier_ev": 2.573, "percent_with_a_gap": 100.0}, "partly_crystallised": false, "strongest_bragg_peak_of_the_cations": 0.196, "mean_atom_of_the_channel_faces": {"bonds_to_insulator_anions": 2.312, "bonds_to_insulator_cations": 0.312, "bonds_along_the_face": 0.0, "share_with_under_four_bonds": 0.0}, "largest_force_left_ev_angstrom": 0.047, "quench_ps": 14.1, "structure_from_learned_potential": {"lattice_angstrom": [[11.81, 0.0, 0.0], [0.0, 11.81, 0.0], [0.0, 0.0, 32.492]], "sites_fractional": [["In", 0.0077, 0.0027, 0.45], ["In", 0.2412, 0.251, 0.4542], ["In", 0.9563, 0.4615, 0.4555], ["In", 0.263, 0.7491, 0.4512], ["In", 0.5009, 0.0425, 0.4627], ["In", 0.7414, 0.2478, 0.4451], ["In", 0.4834, 0.4885, 0.4563], ["In", 0.7587, 0.7937, 0.4594], ["P", 0.1128, 0.3777, 0.4107], ["P", 0.3706, 0.1326, 0.409], ["P", 0.1281, 0.8681, 0.4091], ["P", 0.3786, 0.6206, 0.4064], ["P", 0.6198, 0.3839, 0.4053], ["P", 0.8738, 0.1207, 0.4061], ["P", 0.6176, 0.8974, 0.4122], ["P", 0.8606, 0.6297, 0.4155], ["In", 0.9995, 0.2494, 0.3629], ["In", 0.2516, 0.0005, 0.3641], ["In", 0.995, 0.7425, 0.3655], ["In", 0.2459, 0.4988, 0.364], ["In", 0.4992, 0.2507, 0.3628], ["In", 0.7462, 0.9981, 0.3623], ["In", 0.5049, 0.7566, 0.3654], ["In", 0.7501, 0.5062, 0.3632], ["P", 0.125, 0.125, 0.318], ["P", 0.375, 0.375, 0.318], ["P", 0.125, 0.625, 0.318], ["P", 0.375, 0.875, 0.318], ["P", 0.625, 0.125, 0.318], ["P", 0.875, 0.375, 0.318], ["P", 0.625, 0.625, 0.318], ["P", 0.875, 0.875, 0.318], ["In", 0.0, 0.0, 0.2726], ["In", 0.25, 0.25, 0.2726], ["In", 0.0, 0.5, 0.2726], ["In", 0.25, 0.75, 0.2726], ["In", 0.5, 0.0, 0.2726], ["In", 0.75, 0.25, 0.2726], ["In", 0.5, 0.5, 0.2726], ["In", 0.75, 0.75, 0.2726], ["P", 0.125, 0.375, 0.2272], ["P", 0.375, 0.125, 0.2272], ["P", 0.125, 0.875, 0.2272], ["P", 0.375, 0.625, 0.2272], ["P", 0.625, 0.375, 0.2272], ["P", 0.875, 0.125, 0.2272], ["P", 0.625, 0.875, 0.2272], ["P", 0.875, 0.625, 0.2272], ["In", 0.0, 0.25, 0.1817], ["In", 0.25, 0.0, 0.1817], ["In", 0.0, 0.75, 0.1817], ["In", 0.25, 0.5, 0.1817], ["In", 0.5, 0.25, 0.1817], ["In", 0.75, 0.0, 0.1817], ["In", 0.5, 0.75, 0.1817], ["In", 0.75, 0.5, 0.1817], ["P", 0.125, 0.125, 0.1363], ["P", 0.375, 0.375, 0.1363], ["P", 0.125, 0.625, 0.1363], ["P", 0.375, 0.875, 0.1363], ["P", 0.625, 0.125, 0.1363], ["P", 0.875, 0.375, 0.1363], ["P", 0.625, 0.625, 0.1363], ["P", 0.875, 0.875, 0.1363], ["In", 0.0059, 0.994, 0.0925], ["In", 0.2539, 0.247, 0.0903], ["In", 0.0008, 0.5047, 0.0913], ["In", 0.2533, 0.7448, 0.0888], ["In", 0.498, 0.0035, 0.091], ["In", 0.7539, 0.2475, 0.0924], ["In", 0.4999, 0.5048, 0.0916], ["In", 0.7541, 0.7467, 0.089], ["P", 0.1415, 0.3866, 0.0475], ["P", 0.3834, 0.1311, 0.0407], ["P", 0.1307, 0.8777, 0.0445], ["P", 0.3933, 0.6365, 0.0404], ["P", 0.6347, 0.3841, 0.0509], ["P", 0.8898, 0.1271, 0.05], ["P", 0.6326, 0.8903, 0.0473], ["P", 0.8959, 0.6379, 0.0444], ["In", 0.9968, 0.2717, 0.0078], ["In", 0.2492, 0.006, 0.998], ["In", 0.0165, 0.791, 0.9861], ["In", 0.3008, 0.4759, 0.0013], ["In", 0.5368, 0.2527, 0.002], ["In", 0.7655, 0.015, 0.0012], ["In", 0.4954, 0.7984, 0.9969], ["In", 0.7741, 0.496, 0.0064], ["Ta", 0.1019, 0.9373, 0.5872], ["O", 0.2407, 0.8038, 0.698], ["O", 0.799, 0.0691, 0.6655], ["O", 0.8589, 0.3257, 0.4875], ["O", 0.4302, 0.5043, 0.8977], ["O", 0.4462, 0.0417, 0.8316], ["Al", 0.1218, 0.1418, 0.5281], ["O", 0.0162, 0.8167, 0.816], ["Al", 0.6312, 0.5525, 0.5278], ["O", 0.6793, 0.8562, 0.6042], ["O", 0.0176, 0.2332, 0.5475], ["Ta", 0.4954, 0.5449, 0.7448], ["Ta", 0.507, 0.3714, 0.9148], ["O", 0.4564, 0.0607, 0.603], ["O", 0.445, 0.2255, 0.902], ["O", 0.0712, 0.5828, 0.5791], ["O", 0.1983, 0.0143, 0.716], ["Ta", 0.7564, 0.7013, 0.7003], ["O", 0.7869, 0.7078, 0.8057], ["Ta", 0.0544, 0.6506, 0.6336], ["Ta", 0.943, 0.7415, 0.7691], ["Al", 0.8296, 0.9571, 0.706], ["Al", 0.9704, 0.6001, 0.9043], ["Al", 0.6698, 0.783, 0.7818], ["Ta", 0.5366, 0.9171, 0.6191], ["Al", 0.739, 0.0326, 0.7904], ["O", 0.8563, 0.5497, 0.8707], ["Ta", 0.4655, 0.6632, 0.8466], ["O", 0.6747, 0.1514, 0.9764], ["O", 0.3988, 0.8429, 0.4777], ["O", 0.6007, 0.369, 0.8672], ["O", 0.8628, 0.2167, 0.6098], ["Ta", 0.9003, 0.3807, 0.868], ["O", 0.0372, 0.8044, 0.6438], ["O", 0.4071, 0.6633, 0.7286], ["Al", 0.4769, 0.9007, 0.8127], ["O", 0.5816, 0.9924, 0.6673], ["O", 0.4153, 0.0702, 0.5168], ["O", 0.2345, 0.7251, 0.7819], ["O", 0.9867, 0.544, 0.509], ["O", 0.3038, 0.0173, 0.9015], ["O", 0.1505, 0.8014, 0.5634], ["O", 0.772, 0.6031, 0.5282], ["Ta", 0.9051, 0.5626, 0.5563], ["O", 0.6058, 0.1848, 0.4793], ["Al", 0.586, 0.2823, 0.5212], ["O", 0.0386, 0.6135, 0.7867], ["Al", 0.7565, 0.6546, 0.8553], ["O", 0.6818, 0.165, 0.8077], ["Al", 0.3101, 0.4026, 0.6155], ["O", 0.878, 0.6291, 0.7229], ["O", 0.8478, 0.3463, 0.9848], ["O", 0.5359, 0.63, 0.4966], ["O", 0.3762, 0.6944, 0.5532], ["O", 0.2033, 0.6535, 0.5005], ["O", 0.6313, 0.3958, 0.7639], ["O", 0.3334, 0.6917, 0.9206], ["O", 0.2962, 0.6198, 0.8493], ["O", 0.4815, 0.5465, 0.8021], ["O", 0.0749, 0.404, 0.7366], ["O", 0.5991, 0.4239, 0.5035], ["O", 0.217, 0.4017, 0.8007], ["Al", 0.2813, 0.5514, 0.9005], ["Ta", 0.1579, 0.7188, 0.8319], ["Ta", 0.3423, 0.3087, 0.781], ["O", 0.5224, 0.7532, 0.7996], ["O", 0.1425, 0.0166, 0.8006], ["O", 0.0965, 0.2733, 0.9539], ["Al", 0.9339, 0.1252, 0.6533], ["O", 0.3941, 0.4141, 0.7415], ["Al", 0.3185, 0.7817, 0.7438], ["O", 0.8145, 0.8324, 0.6689], ["O", 0.0183, 0.0275, 0.8774], ["O", 0.3674, 0.894, 0.9678], ["Ta", 0.7617, 0.754, 0.9457], ["O", 0.2558, 0.2186, 0.8406], ["O", 0.9355, 0.6858, 0.9454], ["O", 0.2146, 0.916, 0.6329], ["O", 0.2108, 0.4128, 0.8858], ["O", 0.3121, 0.2639, 0.5986], ["Al", 0.1498, 0.3287, 0.8471], ["O", 0.4521, 0.2795, 0.5438], ["O", 0.589, 0.5733, 0.5786], ["Ta", 0.8423, 0.3594, 0.6364], ["O", 0.1159, 0.1249, 0.4729], ["Al", 0.084, 0.47, 0.7839], ["O", 0.2808, 0.4746, 0.5652], ["O", 0.8897, 0.8958, 0.4848], ["O", 0.1186, 0.0564, 0.9592], ["O", 0.7946, 0.3693, 0.6911], ["O", 0.2206, 0.6744, 0.6227], ["O", 0.7013, 0.2705, 0.5528], ["O", 0.3454, 0.3988, 0.4793], ["Ta", 0.1031, 0.927, 0.6863], ["O", 0.9137, 0.9002, 0.581], ["O", 0.5781, 0.4828, 0.6961], ["O", 0.4332, 0.4711, 0.632], ["O", 0.0885, 0.6328, 0.8752], ["O", 0.8101, 0.2929, 0.9005], ["O", 0.09, 0.5801, 0.6829], ["O", 0.8777, 0.0037, 0.8042], ["O", 0.0349, 0.2592, 0.8782], ["Ta", 0.2856, 0.8407, 0.9164], ["Ta", 0.6442, 0.3139, 0.8142], ["Ta", 0.0272, 0.1299, 0.9207], ["O", 0.2126, 0.0597, 0.5675], ["O", 0.9884, 0.4555, 0.9163], ["Ta", 0.0703, 0.4112, 0.6803], ["O", 0.8892, 0.6782, 0.6034], ["O", 0.4704, 0.2848, 0.8117], ["O", 0.7954, 0.3692, 0.8236], ["Al", 0.2924, 0.7921, 0.6472], ["O", 0.9854, 0.2712, 0.6676], ["O", 0.3648, 0.912, 0.7699], ["Ta", 0.3647, 0.136, 0.5659], ["O", 0.7975, 0.8286, 0.7439], ["O", 0.6417, 0.8262, 0.5054], ["Ta", 0.858, 0.2467, 0.5427], ["O", 0.2059, 0.5156, 0.9501], ["O", 0.6088, 0.2275, 0.6981], ["O", 0.4193, 0.3689, 0.9698], ["O", 0.619, 0.8187, 0.9523], ["O", 0.0429, 0.0048, 0.5348], ["Al", 0.7684, 0.2537, 0.9512], ["O", 0.6335, 0.9232, 0.7999], ["O", 0.8682, 0.4169, 0.5737], ["O", 0.1531, 0.8277, 0.9444], ["O", 0.6349, 0.3482, 0.9489], ["O", 0.4873, 0.8822, 0.5622], ["O", 0.4322, 0.82, 0.8609], ["O", 0.2083, 0.8386, 0.8624], ["O", 0.2404, 0.2411, 0.5211], ["O", 0.8494, 0.8711, 0.9761], ["Ta", 0.3629, 0.1247, 0.8676], ["O", 0.7857, 0.764, 0.8899], ["Al", 0.6561, 0.3572, 0.7113], ["O", 0.6851, 0.3991, 0.6242], ["Al", 0.6644, 0.0971, 0.6905], ["Al", 0.8973, 0.9665, 0.5326], ["O", 0.8889, 0.1385, 0.9486], ["O", 0.3077, 0.1699, 0.7602], ["O", 0.7202, 0.6088, 0.9621], ["Al", 0.1223, 0.4023, 0.9296], ["O", 0.0233, 0.4, 0.8256], ["O", 0.0279, 0.8156, 0.7304], ["Ta", 0.4923, 0.7833, 0.5186], ["Ta", 0.2297, 0.6449, 0.5559], ["Al", 0.8213, 0.819, 0.6127], ["O", 0.6827, 0.6376, 0.6546], ["O", 0.9699, 0.0094, 0.7038], ["O", 0.6115, 0.632, 0.8647], ["Al", 0.0138, 0.9814, 0.8238], ["O", 0.4378, 0.808, 0.6409], ["O", 0.832, 0.0971, 0.5273], ["O", 0.7286, 0.0366, 0.7357], ["O", 0.9547, 0.4788, 0.6419], ["O", 0.6377, 0.679, 0.7392], ["Ta", 0.5836, 0.5167, 0.6316], ["Al", 0.2533, 0.0274, 0.7666], ["O", 0.0426, 0.0323, 0.6344], ["O", 0.2056, 0.3976, 0.6542], ["Al", 0.3272, 0.3609, 0.5315]]}, "structure_after_r2scan": {"lattice_angstrom": [[11.81, 0.0, 0.0], [0.0, 11.81, 0.0], [0.0, 0.0, 32.492]], "sites_fractional": [["In", 0.0042, 0.9925, 0.4494], ["In", 0.2391, 0.2396, 0.4548], ["In", 0.9539, 0.4513, 0.4546], ["In", 0.2606, 0.7372, 0.4506], ["In", 0.4999, 0.0268, 0.4616], ["In", 0.7394, 0.2359, 0.4441], ["In", 0.4804, 0.4715, 0.4576], ["In", 0.7565, 0.782, 0.458], ["P", 0.1136, 0.3707, 0.4113], ["P", 0.3705, 0.1251, 0.4091], ["P", 0.1286, 0.861, 0.4088], ["P", 0.38, 0.61, 0.407], ["P", 0.6197, 0.3772, 0.4059], ["P", 0.8743, 0.1134, 0.4052], ["P", 0.6171, 0.8892, 0.4116], ["P", 0.8605, 0.6216, 0.4155], ["In", 0.9979, 0.2467, 0.3628], ["In", 0.2491, 0.997, 0.364], ["In", 0.9929, 0.7393, 0.3654], ["In", 0.2433, 0.4953, 0.364], ["In", 0.4963, 0.2468, 0.363], ["In", 0.7432, 0.9943, 0.3618], ["In", 0.501, 0.7509, 0.3654], ["In", 0.7472, 0.5025, 0.3632], ["P", 0.125, 0.125, 0.318], ["P", 0.375, 0.375, 0.318], ["P", 0.125, 0.625, 0.318], ["P", 0.375, 0.875, 0.318], ["P", 0.625, 0.125, 0.318], ["P", 0.875, 0.375, 0.318], ["P", 0.625, 0.625, 0.318], ["P", 0.875, 0.875, 0.318], ["In", 0.0, 0.0, 0.2726], ["In", 0.25, 0.25, 0.2726], ["In", 0.0, 0.5, 0.2726], ["In", 0.25, 0.75, 0.2726], ["In", 0.5, 0.0, 0.2726], ["In", 0.75, 0.25, 0.2726], ["In", 0.5, 0.5, 0.2726], ["In", 0.75, 0.75, 0.2726], ["P", 0.125, 0.375, 0.2272], ["P", 0.375, 0.125, 0.2272], ["P", 0.125, 0.875, 0.2272], ["P", 0.375, 0.625, 0.2272], ["P", 0.625, 0.375, 0.2272], ["P", 0.875, 0.125, 0.2272], ["P", 0.625, 0.875, 0.2272], ["P", 0.875, 0.625, 0.2272], ["In", 0.0, 0.25, 0.1817], ["In", 0.25, 0.0, 0.1817], ["In", 0.0, 0.75, 0.1817], ["In", 0.25, 0.5, 0.1817], ["In", 0.5, 0.25, 0.1817], ["In", 0.75, 0.0, 0.1817], ["In", 0.5, 0.75, 0.1817], ["In", 0.75, 0.5, 0.1817], ["P", 0.125, 0.125, 0.1363], ["P", 0.375, 0.375, 0.1363], ["P", 0.125, 0.625, 0.1363], ["P", 0.375, 0.875, 0.1363], ["P", 0.625, 0.125, 0.1363], ["P", 0.875, 0.375, 0.1363], ["P", 0.625, 0.625, 0.1363], ["P", 0.875, 0.875, 0.1363], ["In", 0.006, 0.9936, 0.0926], ["In", 0.2532, 0.2464, 0.0901], ["In", 0.0017, 0.5034, 0.091], ["In", 0.2527, 0.7448, 0.0887], ["In", 0.4966, 0.0033, 0.0906], ["In", 0.7529, 0.2477, 0.0921], ["In", 0.4983, 0.5055, 0.0912], ["In", 0.753, 0.7468, 0.0888], ["P", 0.1372, 0.3826, 0.0463], ["P", 0.3774, 0.1265, 0.0397], ["P", 0.1243, 0.872, 0.0444], ["P", 0.3887, 0.6329, 0.039], ["P", 0.6291, 0.3803, 0.0501], ["P", 0.8856, 0.1226, 0.0496], ["P", 0.6286, 0.887, 0.0465], ["P", 0.8907, 0.6318, 0.0434], ["In", 0.9911, 0.2666, 0.0071], ["In", 0.2404, 0.0004, 0.9976], ["In", 0.0021, 0.7769, 0.9887], ["In", 0.2948, 0.4707, 0.0002], ["In", 0.5306, 0.2468, 0.0016], ["In", 0.7616, 0.0106, 0.0002], ["In", 0.4904, 0.7944, 0.9962], ["In", 0.7666, 0.4899, 0.0048], ["Ta", 0.1, 0.9173, 0.5872], ["O", 0.2348, 0.787, 0.6973], ["O", 0.7887, 0.0509, 0.6638], ["O", 0.8596, 0.311, 0.4864], ["O", 0.4233, 0.4953, 0.8967], ["O", 0.4365, 0.0258, 0.831], ["Al", 0.1237, 0.1216, 0.528], ["O", 0.0103, 0.8023, 0.8157], ["Al", 0.6291, 0.5346, 0.5289], ["O", 0.6777, 0.8342, 0.6035], ["O", 0.0195, 0.2143, 0.5472], ["Ta", 0.4882, 0.5253, 0.7428], ["Ta", 0.4977, 0.3606, 0.9141], ["O", 0.4585, 0.0407, 0.6035], ["O", 0.4349, 0.2134, 0.9019], ["O", 0.0697, 0.5579, 0.5798], ["O", 0.1923, 0.9998, 0.7152], ["Ta", 0.7527, 0.6826, 0.6987], ["O", 0.7796, 0.696, 0.8042], ["Ta", 0.0581, 0.6415, 0.6307], ["Ta", 0.935, 0.7283, 0.7683], ["Al", 0.822, 0.9395, 0.704], ["Al", 0.9636, 0.5907, 0.9033], ["Al", 0.6616, 0.7674, 0.7788], ["Ta", 0.5354, 0.8943, 0.619], ["Al", 0.7329, 0.0165, 0.7895], ["O", 0.8499, 0.5414, 0.8694], ["Ta", 0.4605, 0.6481, 0.8438], ["O", 0.6679, 0.1463, 0.9764], ["O", 0.3996, 0.8285, 0.4769], ["O", 0.5908, 0.3528, 0.8661], ["O", 0.8634, 0.1906, 0.6079], ["Ta", 0.8923, 0.3723, 0.8667], ["O", 0.0368, 0.7964, 0.6407], ["O", 0.3989, 0.6436, 0.727], ["Al", 0.471, 0.886, 0.811], ["O", 0.5792, 0.9633, 0.6686], ["O", 0.4183, 0.0474, 0.5172], ["O", 0.2279, 0.7098, 0.7812], ["O", 0.9838, 0.5259, 0.5096], ["O", 0.2929, 0.0074, 0.9009], ["O", 0.1437, 0.7776, 0.5639], ["O", 0.7693, 0.5844, 0.5307], ["Ta", 0.9031, 0.5398, 0.557], ["O", 0.6055, 0.1692, 0.4778], ["Al", 0.5893, 0.2618, 0.5211], ["O", 0.0307, 0.6013, 0.7857], ["Al", 0.7492, 0.6452, 0.8541], ["O", 0.6779, 0.1485, 0.8084], ["Al", 0.3001, 0.386, 0.6154], ["O", 0.8716, 0.6132, 0.7243], ["O", 0.841, 0.339, 0.984], ["O", 0.5366, 0.6125, 0.4966], ["O", 0.3713, 0.6755, 0.5501], ["O", 0.1972, 0.6369, 0.4987], ["O", 0.6212, 0.3733, 0.7623], ["O", 0.3172, 0.6815, 0.9213], ["O", 0.2917, 0.6079, 0.8484], ["O", 0.4792, 0.5292, 0.8001], ["O", 0.0574, 0.3932, 0.7343], ["O", 0.6, 0.4049, 0.5053], ["O", 0.2058, 0.3865, 0.7977], ["Al", 0.2736, 0.5406, 0.8993], ["Ta", 0.1522, 0.7072, 0.8313], ["Ta", 0.3332, 0.2905, 0.7807], ["O", 0.5137, 0.7377, 0.7956], ["O", 0.1355, 0.9993, 0.7995], ["O", 0.0869, 0.2628, 0.9524], ["Al", 0.9286, 0.1021, 0.6533], ["O", 0.3861, 0.396, 0.7408], ["Al", 0.3133, 0.7639, 0.743], ["O", 0.814, 0.8127, 0.6673], ["O", 0.009, 0.017, 0.8761], ["O", 0.3565, 0.8854, 0.9675], ["Ta", 0.753, 0.7476, 0.944], ["O", 0.2481, 0.2068, 0.839], ["O", 0.9258, 0.6767, 0.9438], ["O", 0.2162, 0.9004, 0.6324], ["O", 0.2025, 0.402, 0.8835], ["O", 0.3112, 0.2512, 0.595], ["Al", 0.141, 0.317, 0.845], ["O", 0.4557, 0.2554, 0.5433], ["O", 0.5792, 0.5596, 0.5786], ["Ta", 0.825, 0.3287, 0.6343], ["O", 0.1149, 0.1105, 0.4727], ["Al", 0.0737, 0.457, 0.7814], ["O", 0.2764, 0.4573, 0.5649], ["O", 0.8907, 0.8785, 0.4831], ["O", 0.1097, 0.0469, 0.9577], ["O", 0.7757, 0.3258, 0.6886], ["O", 0.2231, 0.6576, 0.6223], ["O", 0.7042, 0.2412, 0.5524], ["O", 0.3449, 0.3822, 0.482], ["Ta", 0.0995, 0.912, 0.6852], ["O", 0.9103, 0.8828, 0.5796], ["O", 0.5709, 0.4596, 0.6947], ["O", 0.4237, 0.4531, 0.6322], ["O", 0.0838, 0.6201, 0.8744], ["O", 0.8037, 0.2844, 0.8997], ["O", 0.07, 0.564, 0.6787], ["O", 0.8714, 0.9845, 0.8029], ["O", 0.0269, 0.249, 0.8767], ["Ta", 0.2694, 0.8293, 0.9183], ["Ta", 0.6369, 0.2971, 0.8137], ["Ta", 0.0175, 0.1199, 0.9197], ["O", 0.2144, 0.0391, 0.5672], ["O", 0.9813, 0.4461, 0.9149], ["Ta", 0.0537, 0.3891, 0.6778], ["O", 0.8917, 0.6609, 0.6029], ["O", 0.462, 0.2671, 0.8111], ["O", 0.7854, 0.36, 0.8227], ["Al", 0.2916, 0.7758, 0.6471], ["O", 0.9787, 0.2452, 0.6683], ["O", 0.3577, 0.896, 0.7684], ["Ta", 0.3671, 0.1146, 0.5655], ["O", 0.7888, 0.8129, 0.7415], ["O", 0.6406, 0.8105, 0.5046], ["Ta", 0.8615, 0.2281, 0.5399], ["O", 0.1992, 0.5019, 0.9485], ["O", 0.5853, 0.2002, 0.6982], ["O", 0.4124, 0.3622, 0.969], ["O", 0.6109, 0.8135, 0.9507], ["O", 0.0446, 0.9847, 0.5345], ["Al", 0.7611, 0.247, 0.9504], ["O", 0.6265, 0.9076, 0.7979], ["O", 0.8633, 0.3929, 0.572], ["O", 0.1375, 0.8166, 0.9458], ["O", 0.6271, 0.3407, 0.9476], ["O", 0.4834, 0.8593, 0.5626], ["O", 0.4317, 0.8028, 0.858], ["O", 0.2031, 0.8261, 0.8623], ["O", 0.2431, 0.2183, 0.5207], ["O", 0.8397, 0.8619, 0.9758], ["Ta", 0.3551, 0.112, 0.8668], ["O", 0.7758, 0.7564, 0.8879], ["Al", 0.6389, 0.3287, 0.7102], ["O", 0.671, 0.3779, 0.6209], ["Al", 0.6548, 0.0764, 0.6902], ["Al", 0.8985, 0.9478, 0.531], ["O", 0.8791, 0.127, 0.9477], ["O", 0.3015, 0.1521, 0.7594], ["O", 0.7099, 0.6039, 0.9613], ["Al", 0.115, 0.3906, 0.9276], ["O", 0.0138, 0.3888, 0.8239], ["O", 0.0206, 0.8037, 0.7294], ["Ta", 0.4917, 0.7659, 0.5175], ["Ta", 0.2267, 0.6239, 0.5536], ["Al", 0.8206, 0.7994, 0.6114], ["O", 0.6815, 0.6117, 0.654], ["O", 0.962, 0.9946, 0.7003], ["O", 0.6059, 0.6175, 0.863], ["Al", 0.007, 0.9659, 0.8233], ["O", 0.4374, 0.785, 0.6413], ["O", 0.8387, 0.0794, 0.522], ["O", 0.7254, 0.0219, 0.735], ["O", 0.9314, 0.4479, 0.6426], ["O", 0.6322, 0.6607, 0.7371], ["Ta", 0.5745, 0.4979, 0.6307], ["Al", 0.2474, 0.0102, 0.7658], ["O", 0.0424, 0.0162, 0.6329], ["O", 0.1912, 0.3809, 0.652], ["Al", 0.3281, 0.3374, 0.5341]]}, "definitions": "The barrier for holes is the channel's valence edge less the insulator's, and that for electrons is the insulator's conduction edge less the channel's. By our own rule, the glass's valence edge passes over one filled level for every 20 anions, which in oxides usually puts it 0.2 to 0.7 eV under the highest, and with nitrogen can put it further. Its conduction edge passes over up to as many empty levels that are spread over fewer than ten atoms.", "run_times": ["r²SCAN and HSE06 on the channel's crystal in our DFT code (8 atoms): 28 s on 16 vCPUs (AMD EPYC).", "melt, quench and vibrations of the glass with PET-MAD, 6 runs (108 atoms): 1,697 to 1,790 s each on 4 vCPUs (AMD EPYC).", "r²SCAN relaxation of the glass in our DFT code, 6 runs (108 atoms): 125 to 575 s each on 16 vCPUs (AMD EPYC).", "levels of the glass in our DFT code, once with HSE06 and twice with dielectric-dependent PBE0, 6 runs (108 atoms): 189 to 618 s each on 16 vCPUs (AMD EPYC, Intel Xeon).", "melt and quench of the insulator on the channel with PET-MAD, 10 runs (250 atoms): 1,145 to 1,664 s each on 16 vCPUs (AMD EPYC).", "r²SCAN relaxation of the stack in our DFT code, 10 runs (250 atoms): 210 to 561 s each on 16 vCPUs (AMD EPYC, Intel Xeon)."]}